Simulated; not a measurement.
{"fragment": "H", "formula": "H", "covered_by": "CO*, 10 in the cell, or 9.4 a nm²", "face": "Rh(211)", "about": "Part of a network of reactions for the thermal atomic layer deposition of Rh on itself. The slab was cut from the crystal at rev-vdW-DF2's lattice (a = 3.811 Å), and is 8.4 Å thick, with its lowest 50% of atoms held. It has (111) terraces three atoms wide, between (100) steps. In rev-vdW-DF2's tests of this slab with Cl, CO and an adatom, a finer k-mesh than the energies' moved an energy of adsorption by up to 0.02 eV (1.3%), a wider cell (where the site was the same) by 0.006 eV (0.4%), and more held layers by 0.03 eV (1.7%), where the percentages are of those energies' mean size. The clean slab has no moment in rev-vdW-DF2, but r²SCAN+rVV10 has a magnetic state that is 2 meV an atom lower, which isn't used.", "method": "Plane-wave PAW DFT in our DFT code. rev-vdW-DF2 made the structures and vibrations, from starts that learned potentials proposed, and r²SCAN+rVV10, optB88-vdW and RPBE are single points on those structures. optB88-vdW is close kin to rev-vdW-DF2, so their agreement shows little. RPBE has no dispersion, so it binds large fragments too weakly, to the slab and to each other. A star marks what is adsorbed. Energies are electronic, with no zero-point energy unless they say so. PET-MAD ran with D3 dispersion. The slab is Rh72, with its lowest 36 atoms held, in a cell of 1.07 nm² by 25 Å, with a dipole correction. Its k-mesh is 2×2 shifted for structures and 3×3 for energies, which are extrapolated from a Gaussian smearing of 0.2 eV. Each energy had a search for lower electronic states. rev-vdW-DF2's also tested for a magnet, and the other methods have spin only where it found one. In a bond or a structure the slab's atoms are marked (s) and the layer's (l), and z is from the slab's highest atom under the layer alone. Atoms count as bonded within 1.22 times the sum of their covalent radii plus 0.1 Å, and hollows of different stacking aren't told apart. Wavenumbers are with the slab held still, so by the reduced mass the stretch of a bond to one of its atoms is too low, by up to about half where that atom is much the lighter. The layer is held still too, so the stretch of a heavy atom's bond to one of its light atoms can be several times too low. The layer's copies are spectators, and whatever the equation names is added to them. Every structure has that same count, which stay whole on the slab but are arranged anew, and its energy is taken against the layer alone, as its own search arranged it, which needn't be the lowest way. What is added can squeeze the spectators into the rest of a small cell, which can cost more than on a wide face at this coverage. Only a metal atom that is added, bare or in a complex, may bond to spectators, and not if one of its ligands is their like. Any other bond to one counts as another species, and so as another step. Whether such a layer would form, or last at a process's temperature, isn't tested here.", "the_layer_alone_in_rev-vdW-DF2": {"copies_by_their_bonds": {"C to 2 Rh": 7, "C to 1 Rh": 2, "C to 3 Rh": 1}}, "known_errors": ["Against 9 binding energies of H, O and small molecules on Ru, Rh and Ir, derived from measurements, the mean absolute error was 0.33 eV (29% of the mean size) in rev-vdW-DF2, 0.49 (43%) in r²SCAN+rVV10, 0.33 (29%) in optB88-vdW and 0.29 (25%) in RPBE. In rev-vdW-DF2, all of them were too strong. RPBE's error is mostly that of NH₃ and two alkanes, which it binds too weakly or not at all. In rev-vdW-DF2, 7 differences between them of over 0.2 eV (0.61 on average) were 25% off, and 100% had the right sign. So rev-vdW-DF2 missed our pass mark (0.2 eV and 25%, with differences under 50% off and 85% right in sign). Trends between faces are barely tested. No measured case had a halogen, a precursor or a large ligand, or was on Mo or a compound.", "That check is of clean faces. Among spectators only two values were checked, water's binding among O on Ru and CO's barrier to burning among O on Rh (with 0.44 of a layer, against the measured 0.5), and the mean absolute error was 0.18 eV (20% of the mean size) in rev-vdW-DF2, 0.33 (37%) in r²SCAN+rVV10, 0.18 (21%) in optB88-vdW and 0.27 (30%) in RPBE. These are too few for a pass.", "A lower arrangement may exist. A fragment that is no step's reactant has seldom had such a start.", "Of 161 random states and tops on covered faces, a search twice as long from another seed found one lower by over 0.1 eV for 29 (18%), by 1.12 eV at most, and only a higher one for 25. It found one for 1 of the 2 that had none.", "In 14 random cases with no spin in the narrower cells, VASP's r²SCAN+rVV10 gave the saddles' heights over their two ends within 0.008 eV of this program's on average (1.0% of their mean size), and 0.04 eV at worst."], "search": "The learned potential PET-MAD relaxed 68 starts, and then 32 changes to the lowest. Some were set aside, as it bonded to a spectator (10 starts). Another learned potential relaxed the lowest again. DFT relaxed 5 of the proposed structures.", "reaction": "0.5 H2(g) → H*", "its_energy_eV": {"covered": {"rev-vdW-DF2": -0.32, "r²SCAN+rVV10": -0.41, "optB88-vdW": -0.16, "RPBE": 0.03, "range": "0.44 eV, 191% of their mean size (0.25 eV without RPBE)", "signs": "too near zero to tell"}, "clean": {"rev-vdW-DF2": -0.56, "r²SCAN+rVV10": -0.68, "optB88-vdW": -0.52, "RPBE": -0.43}}, "rise_from_the_clean_face_eV": {"rev-vdW-DF2": 0.24, "r²SCAN+rVV10": 0.27, "optB88-vdW": 0.36, "RPBE": 0.46, "range": "0.22 eV, 66% of their mean size (0.12 eV without RPBE)", "signs": "agree"}, "in_rev-vdW-DF2": {"bonded": "H to 3 Rh", "bonded_on_the_clean_face": "H to 2 Rh", "bonds_to_the_slab_Å": {"H1–Rh(s)": [1.81, 1.82, 1.88]}, "bader_charge_e": -0.1, "work_function_eV": {"the_layer_alone": 6.87, "with_it": 6.95}, "wavenumbers_cm-1": "644 809 1163", "to_the_nearest_spectators_Å": ["H1–C(l) 2.74", "H1–C(l) 2.94", "H1–C(l) 3.08"], "structure_Å": "H1 0.00 0.00 -0.20; Rh(s) -0.69 -0.89 -1.61; Rh(s) 1.77 -0.04 -0.83; Rh(s) -0.35 1.66 -0.84; C(l) 2.05 -1.74 0.32; C(l) -2.43 -0.97 1.16; C(l) 0.50 2.71 1.17"}, "run_times": ["a search for a fragment's layers with the learned potential PET-MAD (116 atoms): 4,606 s on 16 vCPUs (AMD EPYC).", "anneals by molecular dynamics, and relaxations with a learned potential, and not DFT (92 atoms): 106 s on one shared H100.", "relaxations with a learned potential, and not DFT, 2 runs (92 to 93 atoms): 2 to 3 s each on one shared H100.", "rev-vdW-DF2 relaxation of a slab in our DFT code, 9 runs (92 to 93 atoms): 130 to 536 s each on 16 vCPUs (AMD EPYC, Intel Xeon).", "rev-vdW-DF2 single point on a slab in our DFT code, with a search for lower electronic states, 4 runs (92 to 93 atoms): 31 to 668 s each on 16 vCPUs (AMD EPYC).", "a search for a fragment's poses with the learned potential PET-MAD (73 atoms): 53 s on 16 vCPUs (AMD EPYC).", "a search for a fragment's poses among spectators with the learned potential PET-MAD (93 atoms): 602 s on 16 vCPUs (Intel Xeon).", "r²SCAN+rVV10 single point on a slab in our DFT code, with a search for lower electronic states, 2 runs (92 to 93 atoms): 217 to 265 s each on 16 vCPUs (AMD EPYC).", "optB88-vdW single point on a slab in our DFT code, with a search for lower electronic states, 2 runs (92 to 93 atoms): 71 to 137 s each on 16 vCPUs (AMD EPYC, Intel Xeon).", "RPBE single point on a slab in our DFT code, with a search for lower electronic states, 2 runs (92 to 93 atoms): 51 to 92 s each on 16 vCPUs (AMD EPYC).", "rev-vdW-DF2 force constants of an adsorbate by finite differences in our DFT code (93 atoms): 117 s on 16 vCPUs (AMD EPYC)."]}